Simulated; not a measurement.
{"formula": "NbCoRhCu", "space_group": "F-43m", "property": "relaxed structure and formation energy", "method": {"name": "r²SCAN", "program": "dft", "known_error": "On magnetic metals in our tests, it missed measured formation enthalpies by 0.08 eV per atom and volumes by 2% on average. Its competing phases and elements may have used any of our builds. Put on one zero, their energies agreed within 0.13 meV per atom in nine of ten, but about one magnetic run in fifty ended in another state."}, "notes": ["A learned potential took the relaxation's first steps, and DFT finished it. No distortion of lower symmetry was looked for, except any that an order of spins or orbitals brings, so the crystal may be unstable against one.", "The hull is built from a list of measured and predicted phases of these elements, in the same method. Most of those were relaxed by a learned potential and then loosely by DFT, which in a few left the potential's cell as it was.", "In our tests the cohesive energies of 22 transition metals missed by 0.4 eV per atom on average, and a compound carries its elements' errors in proportion.", "The states at the Fermi level are averaged over about 0.1 eV.", "Our list of phases has no other structure of this formula, so none was compared.", "r²SCAN puts the magnetic metals Cr, Fe and Co too low in energy beside many of their compounds, so one that has been made can seem unstable, most of all where that element is among its competing phases. In our tests, the formation energies of CoSb, Co₂P, Zr₂Co, HfCo₂, FeGe, FeSi and Cr₃Si lay about 0.1 to 0.2 eV per atom above measured ones, but those of Pt's alloys with Cr or Fe (CrPt₃, FePt, FePt₃ and Fe₃Pt) lay about as far below.", "r²SCAN can give a metal moments that are too large, or that the real one lacks, and can choose the wrong order."], "caution": "Some of these results are doubtful; see the notes after them.", "values": {"formation_energy_eV_per_atom": -0.171, "energy_above_hull_meV_per_atom": 65, "cohesive_energy_eV_per_atom": 5.29, "band_gap_eV": 0.0, "states_at_fermi_level_per_eV_per_atom": 0.35, "unenhanced_sommerfeld_coefficient_mJ_per_K2_per_mol_of_atoms": 0.83, "density_g_per_cm3": 9.77, "volume_Å3_per_atom": 13.52, "magnetic_order": "antiferromagnetic", "kind_of_order_is_decided_in_this_method": true, "net_moment_μB_per_formula_unit": 0.0, "dimensions_of_bonding": 3, "is_polar": false, "nearest_neighbours_Å": {"Co–Cu": 2.6, "Nb–Co": 2.6, "Nb–Rh": 2.6}, "neighbours": {"Nb": "4 Co at 2.60 Å, 4 Rh at 2.60 Å and 6 Cu at 3.00 Å", "Co": "4 Nb at 2.60 Å, 4 Cu at 2.60 Å and 6 Rh at 3.00 Å", "Rh": "4 Nb at 2.60 Å, 4 Cu at 2.60 Å and 6 Co at 3.00 Å", "Cu": "4 Co at 2.60 Å, 4 Rh at 2.60 Å and 6 Nb at 3.00 Å"}, "lowest_mixture_of_other_formulas": [{"formula": "NbCo", "space_group": "Pm-3m", "share_of_atoms": 0.333, "formation_energy_eV_per_atom": -0.127, "structure_is_from": "the Materials Project"}, {"formula": "NbRh3", "space_group": "P6_3/mmc", "share_of_atoms": 0.333, "formation_energy_eV_per_atom": -0.582, "structure_is_from": "the Materials Project"}, {"formula": "Cu", "share_of_atoms": 0.25}, {"formula": "Co", "share_of_atoms": 0.083}], "energy_above_that_mixture_meV_per_atom": 65}, "structure": {"cell": {"a": 6.003}, "sites": [["Nb", "4a", 0, 0, 0], ["Co", "4c", 0.25, 0.25, 0.25], ["Rh", "4d", 0.75, 0.75, 0.75], ["Cu", "4b", 0.5, 0.5, 0.5]], "relaxed_in": "r²SCAN", "before_relaxation": {"source": "a calculated one from the Alexandria database", "space_group": "F-43m", "cell": {"a": 6.037}, "sites": [["Nb", "4a", 0, 0, 0], ["Co", "4c", 0.25, 0.25, 0.25], ["Rh", "4d", 0.75, 0.75, 0.75], ["Cu", "4b", 0.5, 0.5, 0.5]]}}, "notes_on_the_results": {"notes": ["The formation energy is relative to bcc Nb, ferromagnetic fcc Co (lower in r²SCAN than its usual form), fcc Rh and fcc Cu.", "In its magnetic order, a distortion strains the crystal by up to 2.6%, which is averaged out in the structure that is given."]}, "run_times": {"relaxation_and_ground_state": ["The learned potential PET-OMat, first guess at the structure, which DFT may not use (4 atoms): 10 s on 4 vCPUs (Intel Xeon).", "r²SCAN single point, 8 runs: from 4 s (4 atoms, 9×9×9 k-mesh, light settings) to 48 s (8 atoms, 810 k-points, spin-polarised) on 4 vCPUs (AMD EPYC), summing to 2.1 min.", "r²SCAN single point (16 atoms, 256 k-points, spin-polarised, light settings): 18 s on 16 vCPUs (AMD EPYC).", "r²SCAN relaxation (4 atoms, 9×9×9 k-mesh, spin-polarised, 5 steps): 14 s on 4 vCPUs (AMD EPYC).", "r²SCAN relaxation, 2 runs (spin-polarised): 12 s (4 atoms, 16×16×16 k-mesh, 3 steps) and 24 s (8 atoms, 810 k-points, 5 steps) on 16 vCPUs (AMD EPYC).", "r²SCAN single point with band energies (8 atoms, 810 k-points, bands at 207 k-points, spin-polarised): 26 s on 16 vCPUs (AMD EPYC).", "Together these used 31 vCPU-minutes."]}}